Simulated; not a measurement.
{"formula": "LaCu2P2", "space_group": "P-3m1", "property": "orbital make-up of the electronic states", "method": {"name": "r²SCAN, with Löwdin's projections of the states", "program": "our DFT code", "known_error": "In our tests on 61 crystals, our DFT code and VASP agreed within 0.05 eV on a centre and 1 point on a share nine times in ten, but another choice of orbitals often changes a share by 10 to 60% of itself, and typically moves a centre by 0.1 eV, or by 0.3 for an early metal's d and 0.7 for a metal's p."}, "notes": ["Our DFT code projects the states on free atoms' orbitals, made orthogonal by Löwdin's method, and our own script averages over energy, so counts and shares are approximate.", "A shell's centre is the mean energy of the middle 80% of its filled states, over all its element's atoms, and its marks are the means around their 10% and 90% points. Its count includes its share of the bonds, so a formally empty shell has one too.", "Energies are from the Fermi level, and states are counted down to −12 eV, or −17 for La 5d and P 3p. A shell may have gaps between its marks, so its centre is a mean and needn't be a level. Weight in a distant band can pull a mark far out, and the centre too.", "Densities of states are of both spins, and are converged to about 5%, except beside narrow peaks and in dips. Those at the Fermi level are averaged over about 0.1 eV, so beside a steep edge they take in its tail.", "The rest of the states lies in shells that aren't named, such as most elements' outer s, or in no orbital, as between the atoms. Most metals' empty p shells aren't projected on, so their neighbours' counts and shares take in part of that weight.", "The d shell of La is wide enough to take in part of the neighbours' states, so its weight in the filled states and at the Fermi level can be too high.", "The f shell of La is empty in the free atom, so its count is mixed in from other states, and its weight in the filled states and at the Fermi level depends much on the projection."], "caution": "The crystal's structure or ground state is in some doubt; see the notes after the results.", "values": {"filled_shells": {"La 5d": {"electrons_per_atom": 2.2, "centre_eV": null, "lower_mark_eV": null, "upper_mark_eV": -0.4}, "La 4f": {"electrons_per_atom": 0.2, "centre_eV": -1.66, "lower_mark_eV": -5.4, "upper_mark_eV": -0.1}, "Cu 3d": {"electrons_per_atom": 9.7, "centre_eV": -2.98, "lower_mark_eV": -4.1, "upper_mark_eV": -1.6}, "P 3p": {"electrons_per_atom": 4.0, "centre_eV": -3.02, "lower_mark_eV": -5.2, "upper_mark_eV": -0.5}}, "states_at_the_fermi_level_per_eV_per_atom": 0.58, "mean_states_per_eV_per_atom_in_ranges_from_the_fermi_level": {"−1.5 to 0 eV": 0.69, "−0.3 to 0 eV": 0.73, "0 to 0.3 eV": 0.44, "0 to 1.5 eV": 0.17}, "shares_at_the_fermi_level_percent": {"P 3p": 50, "Cu 3d": 26, "La 5d": 14, "La 4f": 5, "the rest": 6}, "states_at_the_fermi_level_per_eV_per_atom_of_its_element": {"La 5d": 0.41, "La 4f": 0.13, "Cu 3d": 0.38, "P 3p": 0.72}}, "structure": {"cell": {"a": 3.978, "c": 6.723}, "sites": [["La", "1a", 0, 0, 0], ["Cu", "2d", "1/3", "2/3", 0.3704], ["P", "2d", "1/3", "2/3", 0.7191]], "relaxed_in": "r²SCAN", "starting_structure": "a calculated one from the Alexandria database"}, "ground_state": {"method": "r²SCAN", "program": "our DFT code", "energy_above_hull_meV_per_atom": 33, "magnetic_order": "none"}, "notes_on_the_results": {"notes": ["Part of La 5d lies far down, among the s bands, which pull its lower mark down to −9.3 eV, and can pull its centre too, which comes out at −2.91 eV, so neither is given as a value.", "Within 1.5 eV of the Fermi level the density of states, per eV and atom and averaged over about 0.1 eV, is highest (0.90) at −0.35 eV. Within 1.5 eV of the Fermi level it is lowest (0.024) at +0.90 eV.", "The remaining notes are on the crystal's structure and ground state.", "Another structure of this formula, one from Alexandria in space group I4/mmm, lies 33 meV per atom below the crystal."]}, "run_times": {"this_property": ["Our DFT code, r²SCAN single point with density of states (5 atoms, 600 k-points, 3,610-point k-mesh for the density of states): 52 s on 4 vCPUs (Intel Xeon)."]}}